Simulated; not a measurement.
{"material": "amorphous P₀.₈Al₀.₂O₂.₃ on GaN", "family": "amorphous insulators on GaN and silicon carbide", "design": {"channel": "GaN", "host": "P", "guest": "Al", "share": 0.2, "nitrogen": 0}, "what": "one periodic stack of amorphous P₀.₈Al₀.₂O₂.₃ and GaN(0001), with two interfaces", "formula": "Al7Ga120H18N120O92P29", "method": "Quenched from the melt with the learned potential PET-MAD, and partly relaxed in r²SCAN with the channel's inner planes held. The barriers use this stack's line-up, HSE06 edges for the channel, and dielectric-dependent PBE0 edges for the vibrating glass. The channel is two mirrored halves, whose backs are capped with hydrogen and face each other across a gap.", "check_against_measurements": {"summary": "Barriers for holes were compared with 18 photoemission values from three groups, mostly of simple oxides on GaN. A change of insulator within one group's values was 0.63 eV off, against 1.03 eV for predicting no change, but among the metal oxides alone it was hardly better than predicting no change. Barriers for electrons failed the same check (1.6 eV off, no better than no change), and oxynitrides, the interface's own dipole and the other properties are unchecked.", "properties": {"barrier for holes": {"bar": "missed, with an error in a change of 0.63 eV, where 0.5 was allowed and predicting no change gives 1.03", "least_change_taken_as_resolved": "0.65 eV"}}, "failed": {"barrier for electrons": "an error in a change of 1.63 eV, against a bar of 0.50 and 1.60 for predicting no change"}}, "known_limit": "Against 12 measured cases on GaN and SiC, ten of this method's conduction edges were within about 0.8 eV, as often high as low. MgO's was about 3 eV too low, and that of an oxide of Al and Ti 1.5 eV too high. So a change in the barrier for electrons between insulators was no better than predicting none.", "caveats": ["By our own rule, a cell is partly crystallised if its cations' strongest Bragg peak is over half a perfect crystal's. Glassy ones have 0.15 to 0.4 of it, and some lie between.", "The hybrid's gaps of these glasses can miss those of real films by about 2 eV either way. Silica's is 9.9 eV against a measured 8.9 (Afanas'ev and Stesmans, 2000), and MgO's barriers on GaN are 2.3 eV for holes and 0.1 for electrons, against a measured 1.2 and 2.8 (Supardan and colleagues, 2019)."], "quench_ps": 13.8, "partly_crystallised": false, "strongest_bragg_peak_of_the_cations": 0.264, "barriers_ev": {"electrons": 4.391, "holes": 1.913}, "r2scan_gap_at_one_k_point_ev": 0.896, "largest_force_left_ev_angstrom": 0.103, "structure_from_learned_potential": {"lattice_angstrom": [[9.567, 5.524, 0.0], [-9.567, 5.524, 0.0], [0.0, 0.0, 50.224]], "sites_fractional": [["Ga", 0.0027, 0.4977, 0.5595], ["Ga", 0.159, 0.8282, 0.5594], ["Ga", 0.9972, 0.0002, 0.5566], ["Ga", 0.1622, 0.3301, 0.5562], ["Ga", 0.3321, 0.6678, 0.5552], ["Ga", 0.3373, 0.1637, 0.5572], ["Ga", 0.4949, 0.4981, 0.558], ["Ga", 0.6657, 0.8341, 0.5566], ["Ga", 0.4924, 0.9968, 0.5572], ["Ga", 0.6585, 0.3392, 0.5624], ["Ga", 0.8342, 0.6698, 0.5582], ["Ga", 0.8236, 0.1656, 0.5608], ["N", 0.163, 0.6635, 0.5454], ["N", 0.324, 0.9922, 0.5447], ["N", 0.1685, 0.1651, 0.5464], ["N", 0.3294, 0.4977, 0.5451], ["N", 0.5011, 0.835, 0.5448], ["N", 0.4983, 0.3349, 0.5451], ["N", 0.6631, 0.6642, 0.5456], ["N", 0.8309, 0.0047, 0.5453], ["N", 0.6583, 0.1711, 0.5474], ["N", 0.834, 0.4996, 0.5486], ["N", 0.9972, 0.834, 0.5446], ["N", 0.993, 0.3285, 0.5457], ["Ga", 0.1653, 0.6664, 0.5068], ["Ga", 0.3315, 0.9983, 0.5066], ["Ga", 0.1674, 0.1661, 0.5068], ["Ga", 0.3335, 0.4995, 0.5064], ["Ga", 0.5008, 0.8343, 0.5062], ["Ga", 0.5009, 0.3336, 0.5069], ["Ga", 0.6663, 0.6661, 0.5068], ["Ga", 0.8331, 0.0016, 0.5068], ["Ga", 0.6659, 0.1683, 0.508], ["Ga", 0.8331, 0.4993, 0.5081], ["Ga", 0.0001, 0.8332, 0.5066], ["Ga", 0.998, 0.3324, 0.5071], ["N", 0.0, 0.5, 0.4942], ["N", 0.1667, 0.8333, 0.4942], ["N", 0.0, 0.0, 0.4942], ["N", 0.1667, 0.3333, 0.4942], ["N", 0.3333, 0.6667, 0.4942], ["N", 0.3333, 0.1667, 0.4942], ["N", 0.5, 0.5, 0.4942], ["N", 0.6667, 0.8333, 0.4942], ["N", 0.5, 0.0, 0.4942], ["N", 0.6667, 0.3333, 0.4942], ["N", 0.8333, 0.6667, 0.4942], ["N", 0.8333, 0.1667, 0.4942], ["Ga", 0.0, 0.5, 0.4552], ["Ga", 0.1667, 0.8333, 0.4552], ["Ga", 0.0, 0.0, 0.4552], ["Ga", 0.1667, 0.3333, 0.4552], ["Ga", 0.3333, 0.6667, 0.4552], ["Ga", 0.3333, 0.1667, 0.4552], ["Ga", 0.5, 0.5, 0.4552], ["Ga", 0.6667, 0.8333, 0.4552], ["Ga", 0.5, 0.0, 0.4552], ["Ga", 0.6667, 0.3333, 0.4552], ["Ga", 0.8333, 0.6667, 0.4552], ["Ga", 0.8333, 0.1667, 0.4552], ["N", 0.1667, 0.6667, 0.4425], ["N", 0.3333, 1.0, 0.4425], ["N", 0.1667, 0.1667, 0.4425], ["N", 0.3333, 0.5, 0.4425], ["N", 0.5, 0.8333, 0.4425], ["N", 0.5, 0.3333, 0.4425], ["N", 0.6667, 0.6667, 0.4425], ["N", 0.8333, 1.0, 0.4425], ["N", 0.6667, 0.1667, 0.4425], ["N", 0.8333, 0.5, 0.4425], ["N", 0.0, 0.8333, 0.4425], ["N", 1.0, 0.3333, 0.4425], ["Ga", 0.1667, 0.6667, 0.4035], ["Ga", 0.3333, 1.0, 0.4035], ["Ga", 0.1667, 0.1667, 0.4035], ["Ga", 0.3333, 0.5, 0.4035], ["Ga", 0.5, 0.8333, 0.4035], ["Ga", 0.5, 0.3333, 0.4035], ["Ga", 0.6667, 0.6667, 0.4035], ["Ga", 0.8333, 1.0, 0.4035], ["Ga", 0.6667, 0.1667, 0.4035], ["Ga", 0.8333, 0.5, 0.4035], ["Ga", 0.0, 0.8333, 0.4035], ["Ga", 1.0, 0.3333, 0.4035], ["N", 0.0, 0.5, 0.3908], ["N", 0.1667, 0.8333, 0.3908], ["N", 0.0, 0.0, 0.3908], ["N", 0.1667, 0.3333, 0.3908], ["N", 0.3333, 0.6667, 0.3908], ["N", 0.3333, 0.1667, 0.3908], ["N", 0.5, 0.5, 0.3908], ["N", 0.6667, 0.8333, 0.3908], ["N", 0.5, 0.0, 0.3908], ["N", 0.6667, 0.3333, 0.3908], ["N", 0.8333, 0.6667, 0.3908], ["N", 0.8333, 0.1667, 0.3908], ["Ga", 0.0, 0.5, 0.3518], ["Ga", 0.1667, 0.8333, 0.3518], ["Ga", 0.0, 0.0, 0.3518], ["Ga", 0.1667, 0.3333, 0.3518], ["Ga", 0.3333, 0.6667, 0.3518], ["Ga", 0.3333, 0.1667, 0.3518], ["Ga", 0.5, 0.5, 0.3518], ["Ga", 0.6667, 0.8333, 0.3518], ["Ga", 0.5, 0.0, 0.3518], ["Ga", 0.6667, 0.3333, 0.3518], ["Ga", 0.8333, 0.6667, 0.3518], ["Ga", 0.8333, 0.1667, 0.3518], ["N", 0.1667, 0.6667, 0.3391], ["N", 0.3333, 1.0, 0.3391], ["N", 0.1667, 0.1667, 0.3391], ["N", 0.3333, 0.5, 0.3391], ["N", 0.5, 0.8333, 0.3391], ["N", 0.5, 0.3333, 0.3391], ["N", 0.6667, 0.6667, 0.3391], ["N", 0.8333, 1.0, 0.3391], ["N", 0.6667, 0.1667, 0.3391], ["N", 0.8333, 0.5, 0.3391], ["N", 0.0, 0.8333, 0.3391], ["N", 1.0, 0.3333, 0.3391], ["H", 0.3333, 1.0, 0.3187], ["H", 0.1667, 0.1667, 0.3187], ["H", 0.3333, 0.5, 0.3187], ["H", 0.5, 0.8333, 0.3187], ["H", 0.6667, 0.6667, 0.3187], ["H", 0.6667, 0.1667, 0.3187], ["H", 0.8333, 0.5, 0.3187], ["H", 0.0, 0.8333, 0.3187], ["H", 1.0, 0.3333, 0.3187], ["Ga", 0.002, 0.5023, 0.0003], ["Ga", 0.1661, 0.8346, 0.0012], ["Ga", 0.0003, 0.9997, 0.9997], ["Ga", 0.167, 0.3358, 0.0008], ["Ga", 0.3326, 0.6663, 0.0009], ["Ga", 0.3371, 0.1712, 0.0002], ["Ga", 0.4984, 0.4998, 0.0009], ["Ga", 0.6666, 0.8402, 0.9981], ["Ga", 0.5012, 0.0008, 0.999], ["Ga", 0.6638, 0.3349, 0.0015], ["Ga", 0.8343, 0.669, 0.0005], ["Ga", 0.8314, 0.1744, 0.9983], ["N", 0.1675, 0.6696, 0.0134], ["N", 0.3347, 0.0019, 0.0119], ["N", 0.1665, 0.1675, 0.0116], ["N", 0.3336, 0.5009, 0.0137], ["N", 0.4987, 0.8331, 0.0124], ["N", 0.499, 0.3355, 0.015], ["N", 0.6671, 0.6719, 0.0112], ["N", 0.8358, 0.0071, 0.011], ["N", 0.6648, 0.1677, 0.0128], ["N", 0.8352, 0.5022, 0.0122], ["N", 0.9995, 0.8353, 0.0141], ["N", 0.9984, 0.3339, 0.013], ["Ga", 0.1669, 0.667, 0.0519], ["Ga", 0.3342, 0.0006, 0.0513], ["Ga", 0.1668, 0.1667, 0.0513], ["Ga", 0.3336, 0.5001, 0.052], ["Ga", 0.5, 0.8333, 0.0513], ["Ga", 0.4997, 0.3335, 0.0526], ["Ga", 0.6666, 0.6678, 0.0511], ["Ga", 0.8338, 0.0014, 0.0508], ["Ga", 0.6666, 0.1665, 0.0515], ["Ga", 0.834, 0.5004, 0.0516], ["Ga", 0.0, 0.8337, 0.0522], ["Ga", 0.9992, 0.3329, 0.0516], ["N", 0.0, 0.5, 0.0645], ["N", 0.1667, 0.8333, 0.0645], ["N", 0.0, 0.0, 0.0645], ["N", 0.1667, 0.3333, 0.0645], ["N", 0.3333, 0.6667, 0.0645], ["N", 0.3333, 0.1667, 0.0645], ["N", 0.5, 0.5, 0.0645], ["N", 0.6667, 0.8333, 0.0645], ["N", 0.5, 0.0, 0.0645], ["N", 0.6667, 0.3333, 0.0645], ["N", 0.8333, 0.6667, 0.0645], ["N", 0.8333, 0.1667, 0.0645], ["Ga", 0.0, 0.5, 0.1034], ["Ga", 0.1667, 0.8333, 0.1034], ["Ga", 0.0, 0.0, 0.1034], ["Ga", 0.1667, 0.3333, 0.1034], ["Ga", 0.3333, 0.6667, 0.1034], ["Ga", 0.3333, 0.1667, 0.1034], ["Ga", 0.5, 0.5, 0.1034], ["Ga", 0.6667, 0.8333, 0.1034], ["Ga", 0.5, 0.0, 0.1034], ["Ga", 0.6667, 0.3333, 0.1034], ["Ga", 0.8333, 0.6667, 0.1034], ["Ga", 0.8333, 0.1667, 0.1034], ["N", 0.1667, 0.6667, 0.1162], ["N", 0.3333, 1.0, 0.1162], ["N", 0.1667, 0.1667, 0.1162], ["N", 0.3333, 0.5, 0.1162], ["N", 0.5, 0.8333, 0.1162], ["N", 0.5, 0.3333, 0.1162], ["N", 0.6667, 0.6667, 0.1162], ["N", 0.8333, 1.0, 0.1162], ["N", 0.6667, 0.1667, 0.1162], ["N", 0.8333, 0.5, 0.1162], ["N", 0.0, 0.8333, 0.1162], ["N", 1.0, 0.3333, 0.1162], ["Ga", 0.1667, 0.6667, 0.1551], ["Ga", 0.3333, 1.0, 0.1551], ["Ga", 0.1667, 0.1667, 0.1551], ["Ga", 0.3333, 0.5, 0.1551], ["Ga", 0.5, 0.8333, 0.1551], ["Ga", 0.5, 0.3333, 0.1551], ["Ga", 0.6667, 0.6667, 0.1551], ["Ga", 0.8333, 1.0, 0.1551], ["Ga", 0.6667, 0.1667, 0.1551], ["Ga", 0.8333, 0.5, 0.1551], ["Ga", 0.0, 0.8333, 0.1551], ["Ga", 1.0, 0.3333, 0.1551], ["N", 0.0, 0.5, 0.1679], ["N", 0.1667, 0.8333, 0.1679], ["N", 0.0, 0.0, 0.1679], ["N", 0.1667, 0.3333, 0.1679], ["N", 0.3333, 0.6667, 0.1679], ["N", 0.3333, 0.1667, 0.1679], ["N", 0.5, 0.5, 0.1679], ["N", 0.6667, 0.8333, 0.1679], ["N", 0.5, 0.0, 0.1679], ["N", 0.6667, 0.3333, 0.1679], ["N", 0.8333, 0.6667, 0.1679], ["N", 0.8333, 0.1667, 0.1679], ["Ga", 0.0, 0.5, 0.2068], ["Ga", 0.1667, 0.8333, 0.2068], ["Ga", 0.0, 0.0, 0.2068], ["Ga", 0.1667, 0.3333, 0.2068], ["Ga", 0.3333, 0.6667, 0.2068], ["Ga", 0.3333, 0.1667, 0.2068], ["Ga", 0.5, 0.5, 0.2068], ["Ga", 0.6667, 0.8333, 0.2068], ["Ga", 0.5, 0.0, 0.2068], ["Ga", 0.6667, 0.3333, 0.2068], ["Ga", 0.8333, 0.6667, 0.2068], ["Ga", 0.8333, 0.1667, 0.2068], ["N", 0.1667, 0.6667, 0.2196], ["N", 0.3333, 1.0, 0.2196], ["N", 0.1667, 0.1667, 0.2196], ["N", 0.3333, 0.5, 0.2196], ["N", 0.5, 0.8333, 0.2196], ["N", 0.5, 0.3333, 0.2196], ["N", 0.6667, 0.6667, 0.2196], ["N", 0.8333, 1.0, 0.2196], ["N", 0.6667, 0.1667, 0.2196], ["N", 0.8333, 0.5, 0.2196], ["N", 0.0, 0.8333, 0.2196], ["N", 1.0, 0.3333, 0.2196], ["H", 0.3333, 1.0, 0.2399], ["H", 0.1667, 0.1667, 0.2399], ["H", 0.3333, 0.5, 0.2399], ["H", 0.5, 0.8333, 0.2399], ["H", 0.6667, 0.6667, 0.2399], ["H", 0.6667, 0.1667, 0.2399], ["H", 0.8333, 0.5, 0.2399], ["H", 0.0, 0.8333, 0.2399], ["H", 1.0, 0.3333, 0.2399], ["P", 0.3659, 0.3256, 0.6559], ["O", 0.2215, 0.2669, 0.6469], ["P", 0.3554, 0.8238, 0.8387], ["O", 0.043, 0.5125, 0.964], ["O", 0.9108, 0.0056, 0.6717], ["O", 0.8407, 0.8566, 0.6338], ["P", 0.9476, 0.343, 0.6592], ["P", 0.4999, 0.7136, 0.804], ["O", 0.9526, 0.6362, 0.7488], ["O", 0.1368, 0.8309, 0.9645], ["O", 0.1686, 0.4987, 0.924], ["O", 0.9858, 0.2596, 0.6825], ["O", 0.4147, 0.9531, 0.8534], ["O", 0.8703, 0.7005, 0.964], ["O", 0.0623, 0.7711, 0.7907], ["P", 0.5847, 0.9292, 0.9445], ["O", 0.8809, 0.5171, 0.7923], ["O", 0.6687, 0.7974, 0.8721], ["P", 0.1028, 0.3985, 0.6107], ["O", 0.8086, 0.9671, 0.7616], ["O", 0.6927, 0.5996, 0.8506], ["P", 0.3401, 0.6658, 0.6206], ["O", 0.917, 0.9262, 0.8046], ["O", 0.9505, 0.5469, 0.8405], ["O", 0.0097, 0.8257, 0.9235], ["O", 0.5145, 0.3441, 0.9249], ["O", 0.4177, 0.7046, 0.7793], ["P", 0.5745, 0.4571, 0.6144], ["O", 0.662, 0.4084, 0.5979], ["P", 0.1705, 0.5015, 0.9549], ["O", 0.1202, 0.5898, 0.7737], ["Al", 0.0823, 0.5933, 0.865], ["O", 0.2463, 0.0316, 0.7978], ["O", 0.0167, 0.4894, 0.6663], ["O", 0.2747, 0.743, 0.6328], ["P", 0.2635, 0.121, 0.6992], ["O", 0.672, 0.7873, 0.6716], ["O", 0.8578, 0.3054, 0.8177], ["P", 0.8748, 0.9528, 0.7357], ["O", 0.2458, 0.6843, 0.8505], ["O", 0.0657, 0.783, 0.6546], ["O", 0.9867, 0.7578, 0.7026], ["O", 0.6487, 0.5768, 0.6326], ["Al", 0.7163, 0.1405, 0.6262], ["O", 0.1975, 0.9759, 0.6851], ["O", 0.9659, 0.9788, 0.5934], ["O", 0.6427, 0.3732, 0.873], ["O", 0.8561, 0.5663, 0.9122], ["O", 0.4751, 0.7928, 0.8268], ["O", 0.2821, 0.8707, 0.7642], ["O", 0.0114, 0.9529, 0.7405], ["O", 0.4921, 0.8258, 0.9255], ["O", 0.8337, 0.7152, 0.594], ["O", 0.1385, 0.3106, 0.5931], ["P", 0.9492, 0.7096, 0.9009], ["O", 0.4366, 0.467, 0.67], ["O", 0.4769, 0.5726, 0.8126], ["O", 0.8719, 0.7605, 0.8822], ["O", 0.475, 0.4728, 0.5944], ["P", 0.354, 0.7683, 0.7024], ["O", 0.674, 0.8883, 0.9629], ["O", 0.2987, 0.6838, 0.7282], ["Al", 0.9108, 0.7588, 0.7357], ["O", 0.1493, 0.2926, 0.8962], ["P", 0.0063, 0.6272, 0.7761], ["P", 0.4992, 0.3418, 0.9546], ["O", 0.4117, 0.1667, 0.5908], ["O", 0.3716, 0.2034, 0.9641], ["O", 0.1115, 0.783, 0.5935], ["P", 0.8074, 0.8529, 0.7854], ["O", 0.5574, 0.1374, 0.6269], ["O", 0.4423, 0.9576, 0.5928], ["O", 0.4853, 0.4673, 0.9647], ["O", 0.3052, 0.6292, 0.9645], ["O", 0.0072, 0.3022, 0.6336], ["O", 0.7003, 0.4121, 0.8246], ["O", 0.0397, 0.4751, 0.5964], ["O", 0.3088, 0.1371, 0.7264], ["O", 0.1598, 0.364, 0.9645], ["O", 0.4679, 0.3267, 0.6337], ["O", 0.7062, 0.0641, 0.9278], ["O", 0.2341, 0.5043, 0.6269], ["P", 0.7943, 0.2238, 0.9336], ["O", 0.5199, 0.997, 0.9629], ["P", 0.3717, 0.4515, 0.8373], ["O", 0.2849, 0.8242, 0.8108], ["O", 0.7178, 0.9949, 0.6426], ["P", 0.1073, 0.8078, 0.6837], ["Al", 0.6749, 0.428, 0.9073], ["O", 0.9402, 0.2689, 0.9205], ["P", 0.2286, 0.8973, 0.7908], ["O", 0.4598, 0.9164, 0.7037], ["Al", 0.1708, 0.8181, 0.6253], ["P", 0.4254, 0.0654, 0.6101], ["P", 0.0788, 0.3681, 0.9034], ["P", 0.7001, 0.6881, 0.8781], ["O", 0.7889, 0.8186, 0.7201], ["O", 0.8199, 0.2391, 0.9639], ["O", 0.3832, 0.6748, 0.6841], ["O", 0.7952, 0.1709, 0.5959], ["P", 0.0053, 0.8307, 0.9548], ["O", 0.4734, 0.3768, 0.8379], ["O", 0.6566, 0.8079, 0.7969], ["O", 0.1328, 0.1572, 0.6963], ["O", 0.0067, 0.9652, 0.9629], ["O", 0.6395, 0.578, 0.8994], ["O", 0.474, 0.6951, 0.6338], ["O", 0.207, 0.7528, 0.6897], ["Al", 0.2884, 0.7146, 0.7614], ["P", 0.7704, 0.9066, 0.6545], ["O", 0.3574, 0.6754, 0.591], ["O", 0.8009, 0.7379, 0.7675], ["P", 0.9859, 0.1285, 0.6914], ["O", 0.9029, 0.0871, 0.7181], ["O", 0.2414, 0.3585, 0.8238], ["P", 0.8331, 0.8464, 0.6022], ["O", 0.2972, 0.997, 0.6279], ["O", 0.0378, 0.4413, 0.8825], ["O", 0.6996, 0.8448, 0.5935], ["O", 0.6368, 0.3578, 0.9664], ["O", 0.793, 0.2566, 0.6543], ["Al", 0.4989, 0.6448, 0.6654], ["O", 0.7322, 0.3017, 0.9206], ["P", 0.8556, 0.4342, 0.8207], ["O", 0.071, 0.7174, 0.8859], ["O", 0.3991, 0.5332, 0.8617], ["O", 0.3715, 0.2215, 0.6782], ["P", 0.6234, 0.4374, 0.8482]]}, "structure_after_r2scan": {"lattice_angstrom": [[9.567, 5.524, 0.0], [-9.567, 5.524, 0.0], [0.0, 0.0, 50.224]], "sites_fractional": [["Ga", 0.0054, 0.4976, 0.5597], ["Ga", 0.1614, 0.8286, 0.5597], ["Ga", 0.9997, 0.0006, 0.5568], ["Ga", 0.1644, 0.3298, 0.5563], ["Ga", 0.3347, 0.6682, 0.5555], ["Ga", 0.3402, 0.1637, 0.5576], ["Ga", 0.4976, 0.4984, 0.5584], ["Ga", 0.668, 0.8344, 0.5571], ["Ga", 0.4949, 0.9971, 0.5573], ["Ga", 0.662, 0.3396, 0.562], ["Ga", 0.8364, 0.6702, 0.5583], ["Ga", 0.826, 0.1659, 0.561], ["N", 0.1655, 0.6639, 0.5456], ["N", 0.3267, 0.9927, 0.5449], ["N", 0.1711, 0.1651, 0.5465], ["N", 0.3319, 0.4981, 0.5454], ["N", 0.5035, 0.8354, 0.545], ["N", 0.5003, 0.3351, 0.5453], ["N", 0.6652, 0.6647, 0.5458], ["N", 0.8331, 0.0048, 0.5455], ["N", 0.6609, 0.1711, 0.5474], ["N", 0.8371, 0.5007, 0.5485], ["N", 0.9997, 0.8344, 0.5448], ["N", 0.9954, 0.3287, 0.5458], ["Ga", 0.1656, 0.6665, 0.5069], ["Ga", 0.3317, 0.9984, 0.5067], ["Ga", 0.1676, 0.166, 0.5069], ["Ga", 0.3337, 0.4996, 0.5065], ["Ga", 0.5012, 0.8344, 0.5063], ["Ga", 0.501, 0.3337, 0.507], ["Ga", 0.6665, 0.6662, 0.507], ["Ga", 0.8333, 0.0016, 0.5069], ["Ga", 0.6663, 0.1683, 0.508], ["Ga", 0.8337, 0.4996, 0.5081], ["Ga", 0.0004, 0.8333, 0.5067], ["Ga", 0.9981, 0.3324, 0.5071], ["N", 0.0, 0.5, 0.4942], ["N", 0.1667, 0.8333, 0.4942], ["N", 0.0, 0.0, 0.4942], ["N", 0.1667, 0.3333, 0.4942], ["N", 0.3333, 0.6667, 0.4942], ["N", 0.3333, 0.1667, 0.4942], ["N", 0.5, 0.5, 0.4942], ["N", 0.6667, 0.8333, 0.4942], ["N", 0.5, 0.0, 0.4942], ["N", 0.6667, 0.3333, 0.4942], ["N", 0.8333, 0.6667, 0.4942], ["N", 0.8333, 0.1667, 0.4942], ["Ga", 0.0, 0.5, 0.4552], ["Ga", 0.1667, 0.8333, 0.4552], ["Ga", 0.0, 0.0, 0.4552], ["Ga", 0.1667, 0.3333, 0.4552], ["Ga", 0.3333, 0.6667, 0.4552], ["Ga", 0.3333, 0.1667, 0.4552], ["Ga", 0.5, 0.5, 0.4552], ["Ga", 0.6667, 0.8333, 0.4552], ["Ga", 0.5, 0.0, 0.4552], ["Ga", 0.6667, 0.3333, 0.4552], ["Ga", 0.8333, 0.6667, 0.4552], ["Ga", 0.8333, 0.1667, 0.4552], ["N", 0.1667, 0.6667, 0.4425], ["N", 0.3333, 1.0, 0.4425], ["N", 0.1667, 0.1667, 0.4425], ["N", 0.3333, 0.5, 0.4425], ["N", 0.5, 0.8333, 0.4425], ["N", 0.5, 0.3333, 0.4425], ["N", 0.6667, 0.6667, 0.4425], ["N", 0.8333, 1.0, 0.4425], ["N", 0.6667, 0.1667, 0.4425], ["N", 0.8333, 0.5, 0.4425], ["N", 0.0, 0.8333, 0.4425], ["N", 1.0, 0.3333, 0.4425], ["Ga", 0.1667, 0.6667, 0.4035], ["Ga", 0.3333, 1.0, 0.4035], ["Ga", 0.1667, 0.1667, 0.4035], ["Ga", 0.3333, 0.5, 0.4035], ["Ga", 0.5, 0.8333, 0.4035], ["Ga", 0.5, 0.3333, 0.4035], ["Ga", 0.6667, 0.6667, 0.4035], ["Ga", 0.8333, 1.0, 0.4035], ["Ga", 0.6667, 0.1667, 0.4035], ["Ga", 0.8333, 0.5, 0.4035], ["Ga", 0.0, 0.8333, 0.4035], ["Ga", 1.0, 0.3333, 0.4035], ["N", 0.0, 0.5, 0.3908], ["N", 0.1667, 0.8333, 0.3908], ["N", 0.0, 0.0, 0.3908], ["N", 0.1667, 0.3333, 0.3908], ["N", 0.3333, 0.6667, 0.3908], ["N", 0.3333, 0.1667, 0.3908], ["N", 0.5, 0.5, 0.3908], ["N", 0.6667, 0.8333, 0.3908], ["N", 0.5, 0.0, 0.3908], ["N", 0.6667, 0.3333, 0.3908], ["N", 0.8333, 0.6667, 0.3908], ["N", 0.8333, 0.1667, 0.3908], ["Ga", 0.0, 0.5, 0.3518], ["Ga", 0.1667, 0.8333, 0.3518], ["Ga", 0.0, 0.0, 0.3518], ["Ga", 0.1667, 0.3333, 0.3518], ["Ga", 0.3333, 0.6667, 0.3518], ["Ga", 0.3333, 0.1667, 0.3518], ["Ga", 0.5, 0.5, 0.3518], ["Ga", 0.6667, 0.8333, 0.3518], ["Ga", 0.5, 0.0, 0.3518], ["Ga", 0.6667, 0.3333, 0.3518], ["Ga", 0.8333, 0.6667, 0.3518], ["Ga", 0.8333, 0.1667, 0.3518], ["N", 0.1667, 0.6667, 0.3391], ["N", 0.3333, 1.0, 0.3391], ["N", 0.1667, 0.1667, 0.3391], ["N", 0.3333, 0.5, 0.3391], ["N", 0.5, 0.8333, 0.3391], ["N", 0.5, 0.3333, 0.3391], ["N", 0.6667, 0.6667, 0.3391], ["N", 0.8333, 1.0, 0.3391], ["N", 0.6667, 0.1667, 0.3391], ["N", 0.8333, 0.5, 0.3391], ["N", 0.0, 0.8333, 0.3391], ["N", 1.0, 0.3333, 0.3391], ["H", 0.3333, 1.0, 0.3187], ["H", 0.1667, 0.1667, 0.3187], ["H", 0.3333, 0.5, 0.3187], ["H", 0.5, 0.8333, 0.3187], ["H", 0.6667, 0.6667, 0.3187], ["H", 0.6667, 0.1667, 0.3187], ["H", 0.8333, 0.5, 0.3187], ["H", 0.0, 0.8333, 0.3187], ["H", 1.0, 0.3333, 0.3187], ["Ga", 0.0014, 0.5006, 0.0004], ["Ga", 0.1665, 0.8332, 0.0017], ["Ga", 0.0002, 0.9974, 0.9993], ["Ga", 0.1665, 0.3343, 0.0011], ["Ga", 0.3318, 0.6645, 0.0009], ["Ga", 0.3373, 0.1697, 0.0002], ["Ga", 0.4983, 0.4975, 0.0005], ["Ga", 0.6655, 0.8377, 0.9983], ["Ga", 0.5014, 0.9992, 0.999], ["Ga", 0.6641, 0.3334, 0.0017], ["Ga", 0.8345, 0.6675, 0.0006], ["Ga", 0.8318, 0.1726, 0.9986], ["N", 0.1671, 0.6678, 0.0136], ["N", 0.3353, 0.001, 0.012], ["N", 0.1663, 0.1657, 0.0115], ["N", 0.3341, 0.4995, 0.0136], ["N", 0.498, 0.8314, 0.0126], ["N", 0.499, 0.3342, 0.015], ["N", 0.6668, 0.6699, 0.0112], ["N", 0.8357, 0.0049, 0.0109], ["N", 0.6651, 0.1662, 0.0129], ["N", 0.8351, 0.5009, 0.0125], ["N", 0.9996, 0.8341, 0.0142], ["N", 0.9982, 0.3327, 0.0133], ["Ga", 0.1668, 0.6668, 0.052], ["Ga", 0.3344, 0.0005, 0.0513], ["Ga", 0.1666, 0.1664, 0.0512], ["Ga", 0.3337, 0.5, 0.0519], ["Ga", 0.4997, 0.8331, 0.0514], ["Ga", 0.4997, 0.3335, 0.0526], ["Ga", 0.6665, 0.6674, 0.0509], ["Ga", 0.8339, 0.0012, 0.0507], ["Ga", 0.6665, 0.1663, 0.0515], ["Ga", 0.834, 0.5003, 0.0516], ["Ga", 0.9999, 0.8337, 0.0522], ["Ga", 0.9992, 0.3328, 0.0517], ["N", 0.0, 0.5, 0.0645], ["N", 0.1667, 0.8333, 0.0645], ["N", 0.0, 0.0, 0.0645], ["N", 0.1667, 0.3333, 0.0645], ["N", 0.3333, 0.6667, 0.0645], ["N", 0.3333, 0.1667, 0.0645], ["N", 0.5, 0.5, 0.0645], ["N", 0.6667, 0.8333, 0.0645], ["N", 0.5, 0.0, 0.0645], ["N", 0.6667, 0.3333, 0.0645], ["N", 0.8333, 0.6667, 0.0645], ["N", 0.8333, 0.1667, 0.0645], ["Ga", 0.0, 0.5, 0.1034], ["Ga", 0.1667, 0.8333, 0.1034], ["Ga", 0.0, 0.0, 0.1034], ["Ga", 0.1667, 0.3333, 0.1034], ["Ga", 0.3333, 0.6667, 0.1034], ["Ga", 0.3333, 0.1667, 0.1034], ["Ga", 0.5, 0.5, 0.1034], ["Ga", 0.6667, 0.8333, 0.1034], ["Ga", 0.5, 0.0, 0.1034], ["Ga", 0.6667, 0.3333, 0.1034], ["Ga", 0.8333, 0.6667, 0.1034], ["Ga", 0.8333, 0.1667, 0.1034], ["N", 0.1667, 0.6667, 0.1162], ["N", 0.3333, 1.0, 0.1162], ["N", 0.1667, 0.1667, 0.1162], ["N", 0.3333, 0.5, 0.1162], ["N", 0.5, 0.8333, 0.1162], ["N", 0.5, 0.3333, 0.1162], ["N", 0.6667, 0.6667, 0.1162], ["N", 0.8333, 1.0, 0.1162], ["N", 0.6667, 0.1667, 0.1162], ["N", 0.8333, 0.5, 0.1162], ["N", 0.0, 0.8333, 0.1162], ["N", 1.0, 0.3333, 0.1162], ["Ga", 0.1667, 0.6667, 0.1551], ["Ga", 0.3333, 1.0, 0.1551], ["Ga", 0.1667, 0.1667, 0.1551], ["Ga", 0.3333, 0.5, 0.1551], ["Ga", 0.5, 0.8333, 0.1551], ["Ga", 0.5, 0.3333, 0.1551], ["Ga", 0.6667, 0.6667, 0.1551], ["Ga", 0.8333, 1.0, 0.1551], ["Ga", 0.6667, 0.1667, 0.1551], ["Ga", 0.8333, 0.5, 0.1551], ["Ga", 0.0, 0.8333, 0.1551], ["Ga", 1.0, 0.3333, 0.1551], ["N", 0.0, 0.5, 0.1679], ["N", 0.1667, 0.8333, 0.1679], ["N", 0.0, 0.0, 0.1679], ["N", 0.1667, 0.3333, 0.1679], ["N", 0.3333, 0.6667, 0.1679], ["N", 0.3333, 0.1667, 0.1679], ["N", 0.5, 0.5, 0.1679], ["N", 0.6667, 0.8333, 0.1679], ["N", 0.5, 0.0, 0.1679], ["N", 0.6667, 0.3333, 0.1679], ["N", 0.8333, 0.6667, 0.1679], ["N", 0.8333, 0.1667, 0.1679], ["Ga", 0.0, 0.5, 0.2068], ["Ga", 0.1667, 0.8333, 0.2068], ["Ga", 0.0, 0.0, 0.2068], ["Ga", 0.1667, 0.3333, 0.2068], ["Ga", 0.3333, 0.6667, 0.2068], ["Ga", 0.3333, 0.1667, 0.2068], ["Ga", 0.5, 0.5, 0.2068], ["Ga", 0.6667, 0.8333, 0.2068], ["Ga", 0.5, 0.0, 0.2068], ["Ga", 0.6667, 0.3333, 0.2068], ["Ga", 0.8333, 0.6667, 0.2068], ["Ga", 0.8333, 0.1667, 0.2068], ["N", 0.1667, 0.6667, 0.2196], ["N", 0.3333, 1.0, 0.2196], ["N", 0.1667, 0.1667, 0.2196], ["N", 0.3333, 0.5, 0.2196], ["N", 0.5, 0.8333, 0.2196], ["N", 0.5, 0.3333, 0.2196], ["N", 0.6667, 0.6667, 0.2196], ["N", 0.8333, 1.0, 0.2196], ["N", 0.6667, 0.1667, 0.2196], ["N", 0.8333, 0.5, 0.2196], ["N", 0.0, 0.8333, 0.2196], ["N", 1.0, 0.3333, 0.2196], ["H", 0.3333, 1.0, 0.2399], ["H", 0.1667, 0.1667, 0.2399], ["H", 0.3333, 0.5, 0.2399], ["H", 0.5, 0.8333, 0.2399], ["H", 0.6667, 0.6667, 0.2399], ["H", 0.6667, 0.1667, 0.2399], ["H", 0.8333, 0.5, 0.2399], ["H", 0.0, 0.8333, 0.2399], ["H", 1.0, 0.3333, 0.2399], ["P", 0.3738, 0.3279, 0.6557], ["O", 0.2295, 0.2676, 0.6465], ["P", 0.3682, 0.8131, 0.8412], ["O", 0.0399, 0.5086, 0.9643], ["O", 0.9168, 0.0015, 0.6732], ["O", 0.8464, 0.8582, 0.6341], ["P", 0.9569, 0.3459, 0.6595], ["P", 0.5116, 0.7061, 0.8051], ["O", 0.9695, 0.6464, 0.7492], ["O", 0.1388, 0.8269, 0.9651], ["O", 0.1633, 0.4925, 0.9243], ["O", 0.988, 0.2558, 0.6823], ["O", 0.4321, 0.9396, 0.8567], ["O", 0.8725, 0.6956, 0.9642], ["O", 0.0816, 0.778, 0.7914], ["P", 0.5814, 0.9221, 0.9444], ["O", 0.8968, 0.526, 0.7928], ["O", 0.6794, 0.7854, 0.8718], ["P", 0.1098, 0.3996, 0.6108], ["O", 0.8283, 0.977, 0.7635], ["O", 0.7042, 0.5874, 0.8505], ["P", 0.3476, 0.6666, 0.6207], ["O", 0.9214, 0.9255, 0.8078], ["O", 0.9644, 0.5417, 0.8409], ["O", 0.0136, 0.8167, 0.9236], ["O", 0.5173, 0.3377, 0.9248], ["O", 0.4205, 0.6899, 0.7813], ["P", 0.5842, 0.4584, 0.6144], ["O", 0.6672, 0.4059, 0.5976], ["P", 0.1674, 0.4979, 0.9551], ["O", 0.1343, 0.5949, 0.7734], ["Al", 0.0927, 0.5823, 0.8657], ["O", 0.2689, 0.0343, 0.8011], ["O", 0.0303, 0.4915, 0.667], ["O", 0.2813, 0.7427, 0.6329], ["P", 0.2738, 0.1243, 0.6992], ["O", 0.677, 0.7888, 0.6719], ["O", 0.8799, 0.3088, 0.815], ["P", 0.8893, 0.9597, 0.7372], ["O", 0.2587, 0.6725, 0.8524], ["O", 0.0768, 0.7835, 0.6554], ["O", 0.991, 0.7635, 0.7027], ["O", 0.6632, 0.576, 0.6327], ["Al", 0.7249, 0.1445, 0.6268], ["O", 0.2071, 0.9782, 0.6855], ["O", 0.9706, 0.9811, 0.5937], ["O", 0.6523, 0.361, 0.8731], ["O", 0.8621, 0.5559, 0.9136], ["O", 0.4855, 0.7818, 0.8282], ["O", 0.3088, 0.8779, 0.7675], ["O", 0.0256, 0.9585, 0.7408], ["O", 0.4854, 0.8189, 0.9258], ["O", 0.8389, 0.7176, 0.5941], ["O", 0.1442, 0.3109, 0.5932], ["P", 0.9566, 0.6969, 0.9015], ["O", 0.4434, 0.4701, 0.6696], ["O", 0.5007, 0.5698, 0.8134], ["O", 0.882, 0.747, 0.8821], ["O", 0.485, 0.4774, 0.5949], ["P", 0.3645, 0.7762, 0.7021], ["O", 0.6681, 0.8779, 0.9629], ["O", 0.3298, 0.7057, 0.7294], ["Al", 0.9208, 0.764, 0.7366], ["O", 0.158, 0.285, 0.8994], ["P", 0.0225, 0.6349, 0.7765], ["P", 0.5009, 0.337, 0.9545], ["O", 0.4138, 0.166, 0.5913], ["O", 0.3732, 0.199, 0.9642], ["O", 0.1194, 0.7887, 0.5941], ["P", 0.8199, 0.8578, 0.7869], ["O", 0.5654, 0.1402, 0.627], ["O", 0.4491, 0.9597, 0.5931], ["O", 0.4855, 0.4618, 0.9645], ["O", 0.3017, 0.626, 0.9647], ["O", 0.0152, 0.3039, 0.6338], ["O", 0.7156, 0.4017, 0.8248], ["O", 0.0473, 0.4769, 0.5966], ["O", 0.3225, 0.1411, 0.7261], ["O", 0.1578, 0.3613, 0.9649], ["O", 0.4765, 0.3288, 0.6338], ["O", 0.7059, 0.0543, 0.9279], ["O", 0.2422, 0.5051, 0.6268], ["P", 0.7955, 0.214, 0.9337], ["O", 0.5211, 0.9939, 0.963], ["P", 0.3864, 0.4397, 0.8363], ["O", 0.2938, 0.8186, 0.8141], ["O", 0.7305, 0.0017, 0.6438], ["P", 0.1145, 0.8106, 0.6846], ["Al", 0.6796, 0.4184, 0.9074], ["O", 0.9396, 0.2574, 0.9203], ["P", 0.2493, 0.8999, 0.7938], ["O", 0.4686, 0.9244, 0.6997], ["Al", 0.1791, 0.8199, 0.6259], ["P", 0.4326, 0.0671, 0.6104], ["P", 0.0818, 0.3574, 0.9042], ["P", 0.7105, 0.6762, 0.8776], ["O", 0.7979, 0.8259, 0.7219], ["O", 0.8215, 0.2302, 0.9639], ["O", 0.3833, 0.6743, 0.6841], ["O", 0.8016, 0.1729, 0.5963], ["P", 0.0075, 0.8251, 0.9548], ["O", 0.4869, 0.3635, 0.837], ["O", 0.6639, 0.8079, 0.796], ["O", 0.1422, 0.1596, 0.6962], ["O", 0.0076, 0.9595, 0.9627], ["O", 0.6481, 0.5675, 0.8992], ["O", 0.4813, 0.6964, 0.634], ["O", 0.2084, 0.7524, 0.6933], ["Al", 0.306, 0.7191, 0.7627], ["P", 0.7782, 0.9087, 0.6553], ["O", 0.3662, 0.6781, 0.5911], ["O", 0.8193, 0.7459, 0.7689], ["P", 0.9942, 0.1292, 0.692], ["O", 0.9159, 0.093, 0.7192], ["O", 0.2603, 0.3522, 0.8213], ["P", 0.8381, 0.8484, 0.6025], ["O", 0.3069, 0.9979, 0.6288], ["O", 0.0429, 0.4256, 0.8819], ["O", 0.7042, 0.8463, 0.594], ["O", 0.6382, 0.3538, 0.9666], ["O", 0.8023, 0.2645, 0.6541], ["Al", 0.5023, 0.648, 0.6662], ["O", 0.7324, 0.292, 0.9212], ["P", 0.873, 0.4338, 0.82], ["O", 0.0803, 0.7025, 0.8877], ["O", 0.4088, 0.5138, 0.8615], ["O", 0.3806, 0.2252, 0.678], ["P", 0.6356, 0.4256, 0.848]]}, "definitions": "The barrier for holes is the channel's valence edge less the insulator's, and that for electrons is the insulator's conduction edge less the channel's. By our own rule, the glass's valence edge passes over one filled level for every 20 anions, which in oxides usually puts it 0.2 to 0.7 eV under the highest, and with nitrogen can put it further. Its conduction edge passes over up to as many empty levels that are spread over fewer than ten atoms.", "run_times": ["r²SCAN and HSE06 on the channel's crystal (4 atoms): 11 s on 16 vCPUs (Intel Xeon).", "melt, quench and vibrations of the glass with PET-MAD, 6 runs (112 atoms): 1,599 to 1,708 s each on 4 vCPUs (AMD EPYC).", "r²SCAN relaxation of the glass in the DFT code, 6 runs (112 atoms): 231 to 1,158 s each on 16 vCPUs (AMD EPYC, Intel Xeon).", "levels of the glass in the DFT code, once with HSE06 and twice with dielectric-dependent PBE0, 6 runs (112 atoms): 265 to 820 s each on 16 vCPUs (AMD EPYC, Intel Xeon).", "melt and quench of the insulator on the channel with PET-MAD, 10 runs (296 atoms): 1,253 to 2,231 s each on 16 vCPUs (AMD EPYC).", "r²SCAN relaxation of the stack in the DFT code, 10 runs (386 atoms): 482 to 1,193 s each on 16 vCPUs (AMD EPYC, Intel Xeon)."]}